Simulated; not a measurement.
{"formula": "Ag5Zn2Sn", "space_group": "I4/mmm", "property": "plasma frequency and Fermi velocity", "method": {"name": "r²SCAN", "program": "The DFT code and BoltzTraP2 26.3.1", "known_error": "In our tests on 28 metals, its plasma frequencies missed the measured ones by 13% in the median and were mostly too high, most of all in the magnets Fe and FeSn, at 1.7 and 2.6 times the measured."}, "notes": ["BoltzTraP2 interpolated the bands from 349 irreducible k-points. The sums over the Fermi surface are at 300 K, without spin–orbit coupling. The plasma frequency is Drude's, unscreened. All electrons are taken to have one mean free path λ, which isn't calculated. Correlations that make electrons heavier are left out.", "The remaining notes are on the crystal's structure and ground state.", "r²SCAN puts grey tin, the reference for Sn, about 0.1 eV per atom too far below white tin, the metal (against the real difference in Mehl et al., arXiv:2010.07168). So a metal's formation energy can be about 0.1 eV too high for each Sn atom, as our fit to measured intermetallics also finds, with a wide scatter. That changes its energy above the hull only where elemental Sn is a competing phase."], "caution": "The crystal's structure or ground state is in some doubt; see the notes after the results.", "structure": {"cell": {"a": 6.682, "c": 6.232}, "sites": [["Ag", "2a", 0, 0, 0], ["Ag", "8f", 0.25, 0.25, 0.25], ["Zn", "4c", 0, 0.5, 0], ["Sn", "2b", 0, 0, 0.5]], "relaxed_in": "r²SCAN", "starting_structure": "a calculated one from the Alexandria database"}, "values": {"plasma_frequency_eV": 7.12, "rms_fermi_velocity_1e5_m_per_s": 11.7, "resistivity_times_mean_free_path_1e-16_ohm_m2": 11.7, "lowest_plasma_frequency_eV": 6.85, "highest_plasma_frequency_eV": 7.25, "resistivity_times_mean_free_path_along_best_axis_1e-16_ohm_m2": 11.3, "resistivity_times_mean_free_path_along_worst_axis_1e-16_ohm_m2": 12.6}, "ground_state": {"method": "r²SCAN", "program": "dft", "energy_above_hull_meV_per_atom": 95, "magnetic_order": "none"}, "notes_on_the_results": {"notes": ["The plasma frequency is 7.25 eV in the ab plane and 6.85 along c, with a root mean square of 7.12. On their own k-mesh, these sums have 0.25 states per eV and atom at the Fermi level.", "The resistivity times λ is 11.3 × 10⁻¹⁶ Ω m² in the ab plane and 12.6 along c, with a harmonic mean of 11.7.", "The remaining notes are on the crystal's structure and ground state.", "Started from a learned potential's guess instead, DFT relaxes the crystal into another form, with space group I4/mmm and 17.32 Å³ per atom, which is 11 meV per atom lower, and which the energy above the hull doesn't count."]}, "run_times": {"this_property": ["r²SCAN single point with band energies, 2 runs (8 atoms, 7×7×7 k-mesh): 16 s (bands at 59 k-points) and 25 s (bands at 150 k-points) on 4 vCPUs (Intel Xeon).", "r²SCAN single point with band energies, 3 runs (8 atoms, 7×7×7 k-mesh): from 10 s (bands at 349 k-points) to 19 s (bands at 320 k-points) on 16 vCPUs (Intel Xeon), summing to 45 s.", "BoltzTraP2, band interpolation and Boltzmann transport, 3 runs (8 atoms, 4 bands): from 17 s (150 irreducible k-points) to 18 s (349 irreducible k-points) on 4 vCPUs (Intel Xeon), summing to 53 s.", "Together these used 18 vCPU-minutes."]}}